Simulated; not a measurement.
{"formula": "Rh6IrCu", "space_group": "C2/m", "property": "relaxed structure and formation energy", "method": {"name": "r²SCAN", "program": "dft", "known_error": "On alloys and other crystals with few anions or none in our tests, it missed measured formation enthalpies by 0.05 eV per atom and volumes by 1.5% on average. Its competing phases and elements may have used any of our builds. Put on one zero, their energies agreed within 0.13 meV per atom in nine of ten, but about one magnetic run in fifty ended in another state."}, "notes": ["A learned potential took the relaxation's first steps, and DFT finished it. No distortion of lower symmetry was looked for, except any that an order of spins or orbitals brings, so the crystal may be unstable against one.", "The values with spin–orbit coupling rest on a further run, with no atom moved. All the others leave it out.", "The hull is built from a list of measured and predicted phases of these elements, in the same method. Most of those were relaxed by a learned potential and then loosely by DFT, which in a few left the potential's cell as it was.", "In our tests the cohesive energies of 22 transition metals missed by 0.4 eV per atom on average, and a compound carries its elements' errors in proportion.", "The states at the Fermi level are averaged over about 0.1 eV.", "A label such as Rh1 counts that element's sites, in the structure's order.", "The formation energy is relative to fcc Rh, fcc Ir and fcc Cu.", "Our list of phases has no other structure of this formula, so none was compared."], "values": {"formation_energy_eV_per_atom": 0.009, "energy_above_hull_meV_per_atom": 20, "cohesive_energy_eV_per_atom": 5.45, "band_gap_eV": 0.0, "states_at_fermi_level_per_eV_per_atom": 1.02, "unenhanced_sommerfeld_coefficient_mJ_per_K2_per_mol_of_atoms": 2.41, "density_g_per_cm3": 13.37, "volume_Å3_per_atom": 13.56, "magnetic_order": "none", "formation_energy_with_spin_orbit_eV_per_atom": 0.003, "band_gap_with_spin_orbit_eV": 0.0, "states_at_fermi_level_with_spin_orbit_per_eV_per_atom": 1.01, "dimensions_of_bonding": 3, "is_polar": false, "nearest_neighbours_Å": {"Rh–Cu": 2.65, "Rh–Ir": 2.66, "Rh–Rh": 2.66}, "neighbours": {"Rh1": "1 Cu at 2.65 Å, 8 Rh at 2.66 to 2.70 Å and 3 Ir (1 at 2.67 and 2 at 2.69 Å) [cuboctahedron]", "Rh2": "8 Rh (3 at 2.66, 4 at 2.68 and 1 at 2.70 Å), 3 Cu (2 at 2.66 and 1 at 2.68 Å) and 1 Ir at 2.70 Å [cuboctahedron]", "Rh3": "8 Rh at 2.66 to 2.70 Å, 2 Ir at 2.66 Å and 2 Cu at 2.70 Å [cuboctahedron]", "Ir": "12 Rh at 2.66 to 2.70 Å [cuboctahedron]", "Cu": "12 Rh at 2.65 to 2.70 Å [cuboctahedron]"}, "shortest_distances_of_other_pairs_Å": {"Ir–Ir": 3.79, "Cu–Cu": 3.79, "Ir–Cu": 3.8}, "lowest_mixture_of_other_formulas": [{"formula": "Rh4Ir", "space_group": "I4/m", "share_of_atoms": 0.625, "formation_energy_eV_per_atom": -0.018, "structure_is_from": "Alexandria"}, {"formula": "Rh", "share_of_atoms": 0.25}, {"formula": "Cu", "share_of_atoms": 0.125}], "energy_above_that_mixture_meV_per_atom": 20}, "structure": {"cell": {"a": 8.446, "b": 3.788, "c": 7.594, "beta": 116.75}, "sites": [["Rh", "4i", 0.2465, 0, 0.8716], ["Rh", "4i", 0.2522, 0, 0.3781], ["Rh", "4i", 0.4984, 0, 0.7527], ["Ir", "2a", 0, 0, 0], ["Cu", "2c", 0, 0, 0.5]], "relaxed_in": "r²SCAN", "before_relaxation": {"source": "a calculated one from the Alexandria database", "space_group": "C2/m", "cell": {"a": 8.551, "b": 3.83, "c": 7.688, "beta": 116.69}, "sites": [["Rh", "4i", 0.2469, 0, 0.8721], ["Rh", "4i", 0.2524, 0, 0.378], ["Rh", "4i", 0.4985, 0, 0.7534], ["Ir", "2a", 0, 0, 0], ["Cu", "2c", 0, 0, 0.5]]}}, "notes_on_the_results": {"notes": ["No lower state came from starting with parallel or opposed spins."]}, "run_times": {"relaxation_and_ground_state": ["The learned potential PET-MAD, first guess at the structure, which DFT may not use (8 atoms): 15 s on 4 vCPUs (AMD EPYC).", "r²SCAN single point, 19 runs (8 atoms): from 7 s (324 k-points, light settings) to 41 s (324 k-points, spin-polarised, light settings) on 4 vCPUs (AMD EPYC), summing to 8.0 min.", "r²SCAN single point (8 atoms, 882 k-points): 12 s on 16 vCPUs (AMD EPYC).", "r²SCAN relaxation (8 atoms, 400 k-points, 5 steps): 12 s on 16 vCPUs (AMD EPYC).", "r²SCAN single point with band energies (8 atoms, 450 k-points, bands at 588 k-points): 12 s on 16 vCPUs (AMD EPYC).", "r²SCAN single point with density of states (8 atoms, 192 k-points, 1,536-point k-mesh for the density of states): 10 s on 16 vCPUs (AMD EPYC).", "r²SCAN+SOC single point with density of states (8 atoms, 192 k-points, 1,536-point k-mesh for the density of states): 36 s on 16 vCPUs (AMD EPYC).", "Together these used 55 vCPU-minutes."]}}